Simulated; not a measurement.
{"step": "N2O* → N2* + O*", "covered_by": "cod*, 2 in the cell, or 1.3 a nm²", "abbreviations": {"cod": "1,5-cyclooctadiene, C8H12"}, "face": "Ru(0001)", "about": "Part of a network of reactions for the thermal atomic layer deposition of Ru on itself. The slab was cut from the crystal at rev-vdW-DF2's lattice (a = 2.711, c = 4.276 Å), and is 6.4 Å thick, with its lowest 50% of atoms held. In rev-vdW-DF2's tests of this slab with Cl, CO and an adatom, a finer k-mesh than the energies' moved an energy of adsorption by up to 0.01 eV (0.5%), a wider cell (where the site was the same) by 0.01 eV (0.6%), and more held layers by 0.07 eV (3.3%), where the percentages are of those energies' mean size.", "method": "Plane-wave PAW DFT in our DFT code. rev-vdW-DF2 made the structures and vibrations, from starts that learned potentials proposed, and r²SCAN+rVV10, optB88-vdW and RPBE are single points on those structures. optB88-vdW is close kin to rev-vdW-DF2, so their agreement shows little. RPBE has no dispersion, so it binds large fragments too weakly, to the slab and to each other. A star marks what is adsorbed. Energies are electronic, with no zero-point energy unless they say so. PET-MAD ran with D3 dispersion. The slab is Ru100, with its lowest 50 atoms held, in a cell of 1.59 nm² by 25 Å, with a dipole correction. Its k-mesh is 2×2 shifted for structures and 3×3 shifted for energies, which are extrapolated from a Gaussian smearing of 0.2 eV. Each energy had a search for lower electronic states. rev-vdW-DF2's also tested for a magnet, and the other methods have spin only where it found one. In a bond or a structure the slab's atoms are marked (s) and the layer's (l), and z is from the slab's highest atom under the layer alone. Atoms count as bonded within 1.22 times the sum of their covalent radii plus 0.1 Å, and hollows of different stacking aren't told apart. Wavenumbers are with the slab held still, so by the reduced mass the stretch of a bond to one of its atoms is too low, by up to about half where that atom is much the lighter. The layer is held still too, so the stretch of a heavy atom's bond to one of its light atoms can be several times too low. The layer's copies are spectators, and whatever the equation names is added to them. Every structure has that same count, which stay whole on the slab but are arranged anew, and its energy is taken against the layer alone, as its own search arranged it, which needn't be the lowest way. What is added can squeeze the spectators into the rest of a small cell, which can cost more than on a wide face at this coverage. Only a metal atom that is added, bare or in a complex, may bond to spectators, and not if one of its ligands is their like. Any other bond to one counts as another species, and so as another step. Whether such a layer would form, or last at a process's temperature, isn't tested here. Each reactant and product is at its lowest found, in a cell of its own with the whole layer. But N2O* was sought by landing the free molecule, so a lower form may lie behind a barrier. A path may pass through such a form, and the values still count from the given one.", "the_layer_alone_in_rev-vdW-DF2": {"copies_by_their_bonds": {"C to 2 Ru (×4); H to 1 Ru (×4)": 1, "C to 1 Ru (×4); H to 1 Ru (×2)": 1}}, "search": "The learned potential PET-MAD began 18 scans and 40 guesses with the bonds half made, tried tops in 112 further arrangements of the spectators, and refined the lowest. DFT tried 3 of its lowest paths, and a lower one may exist. Moves between sites, of the spectators too, are taken to be faster than the step.", "known_errors": ["Against 15 barriers of small molecules on Ru, Rh, Ir and NiAl, derived from measurements (three are those of functionals that match molecular beams, one of them RPBE), the mean absolute error was 0.41 eV (46% of the mean size) in rev-vdW-DF2, 0.50 (55%) in r²SCAN+rVV10, 0.35 (39%) in optB88-vdW and 0.16 (18%) in RPBE. On average rev-vdW-DF2 put the 7 from the gas 0.56 eV (77%) too low, the 5 splittings on the surface 0.29 eV (31%) too low and the 3 recombinations 0.28 eV (22%) too high. In rev-vdW-DF2, 29 differences between them of over 0.2 eV (0.87 on average) were 58% off, and 86% had the right sign. So rev-vdW-DF2 missed our pass mark (0.2 eV and 25%, with differences under 50% off and 85% right in sign). RPBE met it. Trends between faces are barely tested. No measured case had a halogen, a precursor or a large ligand, or was on Mo or a silicide.", "That check is of clean faces. Among spectators only two values were checked, water's binding among O on Ru and CO's barrier to burning among O on Rh (with 0.44 of a layer, against the measured 0.5), and the mean absolute error was 0.18 eV (20% of the mean size) in rev-vdW-DF2, 0.33 (37%) in r²SCAN+rVV10, 0.18 (21%) in optB88-vdW and 0.27 (30%) in RPBE. These are too few for a pass.", "A lower arrangement may exist. A fragment that is no step's reactant has seldom had such a start.", "Of 161 random states and tops on covered faces, a search twice as long from another seed found one lower by over 0.1 eV for 29 (18%), by 1.12 eV at most, and only a higher one for 25. It found one for 1 of the 2 that had none.", "In 14 random cases with no spin in the narrower cells, VASP's r²SCAN+rVV10 gave the saddles' heights over their two ends within 0.008 eV of this program's on average (1.0% of their mean size), and 0.04 eV at worst."], "outcome": "The top is a saddle that was converged on DFT's forces, with a negative curvature along its mode. DFT relaxations from its two sides gave the structures before and after it. Those could stop at 0.05 eV/Å, so either may be a shelf and no true minimum.", "top_above_the_reactants_eV": {"covered": {"rev-vdW-DF2": 0.11, "r²SCAN+rVV10": 0.16, "optB88-vdW": 0.09, "RPBE": 0.05, "range": "0.11 eV, 107% of their mean size (0.07 eV without RPBE)"}}, "top_above_the_free_molecule_eV": {"covered": {"rev-vdW-DF2": -1.31, "r²SCAN+rVV10": -1.48, "optB88-vdW": -1.34, "RPBE": -0.13, "range": "1.35 eV, 127% of their mean size (0.17 eV without RPBE)", "signs": "agree"}, "clean": {"rev-vdW-DF2": -1.21, "r²SCAN+rVV10": -1.44, "optB88-vdW": -1.17, "RPBE": -0.12}}, "top_above_the_products_eV": {"covered": {"rev-vdW-DF2": 2.74, "r²SCAN+rVV10": 2.94, "optB88-vdW": 2.9, "RPBE": 3.04, "range": "0.30 eV, 10% of their mean size (0.20 eV without RPBE)"}, "clean": {"rev-vdW-DF2": 2.87, "r²SCAN+rVV10": 3.02, "optB88-vdW": 2.99, "RPBE": 3.12}}, "reaction_energy_eV": {"covered": {"rev-vdW-DF2": -2.63, "r²SCAN+rVV10": -2.79, "optB88-vdW": -2.81, "RPBE": -2.99, "range": "0.36 eV, 13% of their mean size (0.18 eV without RPBE)", "signs": "agree"}}, "rise_of_the_top_from_the_clean_face_eV": {"rev-vdW-DF2": -0.11, "r²SCAN+rVV10": -0.04, "optB88-vdW": -0.16, "RPBE": 0.0, "range": "0.16 eV, of values near zero (0.12 eV without RPBE)", "signs": "too near zero to tell"}, "entrance": "PET-MAD pressed the molecule through the layer onto the slab and lifted it off in several ways, and DFT relaxed only the highest point of the lowest one or two, with the height of its centre held and springs that keep its bonds from stretching far, which can raise it. A point whose layer then moved by over 0.8 Å is passed over, so the easiest way in may be lower. It lay 5.5 Å from the slab, and at -0.12 eV against the free molecule in rev-vdW-DF2. So no clear barrier over the gas was seen, but the potential may hide one further in.", "rates": {"about": "By transition-state theory, at kT/h over the highest in free energy of the top and the two sides, with no tunnelling, diffusion or count of equivalent paths. Where two fragments meet, a constant is per site, and is to be multiplied by both coverages. The adsorbate's atoms vibrate harmonically on a rigid slab, with imaginary modes and those under 50 cm⁻¹ raised to that, which understates the entropy of what is loosely bound. They leave out the layer's own vibrations and the entropy of its arrangements.", "°C": [200, 300, 400], "forward": {"rev-vdW-DF2_zero_point_change_to_the_top_eV": -0.03, "rev-vdW-DF2_prefactor_over_the_top_at_300_°C_per_s": "1.2e+13", "log10_rate_constant_per_s": {"rev-vdW-DF2": [12.1, 12.4, 12.5], "r²SCAN+rVV10": [11.7, 12.0, 12.2], "optB88-vdW": [12.4, 12.6, 12.7], "RPBE": [12.8, 12.9, 13.0], "range": [1.1, 0.9, 0.8], "range_without_RPBE": [0.7, 0.6, 0.5]}}, "backward": {"rev-vdW-DF2_zero_point_change_to_the_top_eV": -0.06, "rev-vdW-DF2_prefactor_over_the_top_at_300_°C_per_s": "1.2e+12", "log10_rate_constant_per_s": {"rev-vdW-DF2": [-16.5, -11.5, -8.0], "r²SCAN+rVV10": [-18.6, -13.3, -9.5], "optB88-vdW": [-18.2, -12.9, -9.2], "RPBE": [-19.7, -14.1, -10.2], "range": [3.2, 2.6, 2.2], "range_without_RPBE": [2.1, 1.8, 1.5]}}, "from_the_gas": {"about": "Of an ideal gas that is trapped at every collision, and then either leaves or takes this step, on 15 sites a nm². It assumes a free way to where the path begins, which may be a ready hole in the layer, so the real chance may be orders of magnitude lower.", "collisions_per_site_and_s_at_10_Pa": [12000.0, 11000.0, 10000.0], "log10_chance_per_collision_if_the_way_in_is_free": {"rev-vdW-DF2": [0.0, 0.0, 0.0], "r²SCAN+rVV10": [0.0, 0.0, 0.0], "optB88-vdW": [0.0, 0.0, 0.0], "RPBE": [-2.0, -2.3, -2.4], "range": [2.0, 2.3, 2.4], "range_without_RPBE": [0.0, 0.0, 0.0]}}}, "in_rev-vdW-DF2": {"apart": {"N2O*": "N to 3 Ru; N to 1 Ru; O to 1 Ru", "N2*": "N to 1 Ru", "O*": "O to 3 Ru"}, "along_the_path": {"before": {"eV_against_the_top_on_the_structures_mesh": -0.13, "parting_N2–O3_Å": 1.39, "bonded": "N to 3 Ru; N to 1 Ru; O to 1 Ru"}, "top": {"eV_against_the_top_on_the_structures_mesh": 0.0, "parting_N2–O3_Å": 1.68, "bonded": "N to 3 Ru; N to 1 Ru; O to 1 Ru"}, "after": {"eV_against_the_top_on_the_structures_mesh": -1.85, "parting_N2–O3_Å": 4.08, "bonded": "N to 3 Ru; N to 1 Ru; O to 3 Ru"}}, "at_the_top": {"bonds_to_the_slab_Å": {"N1–Ru(s)": [2.02, 2.11, 2.13], "N2–Ru(s)": [2.17], "O3–Ru(s)": [1.93]}, "own_bonds_Å": {"N1–N2": 1.28, "N2–O3": 1.68}, "bader_charge_e": -1.32, "bader_charges_e": {"N1": -0.58, "N2": -0.11, "O3": -0.64}, "work_function_eV": {"the_layer_alone": 3.68, "with_it": 3.83}, "wavenumbers_cm-1": "437i 135 202 274 372 397 501 586 1125", "to_the_nearest_spectators_Å": ["N2–H(l) 2.51", "O3–H(l) 3.33"], "structure_Å": "N1 0.00 0.00 0.85; N2 -0.31 1.04 1.54; O3 -1.98 1.18 1.45; Ru(s) -1.27 -0.86 -0.46; Ru(s) 1.53 -0.79 -0.40; Ru(s) 0.19 1.61 -0.49; Ru(s) -2.52 1.53 -0.37; H(l) -0.93 3.46 1.31; H(l) -5.21 0.74 2.14"}}, "notes": ["Some of the clean face's values are from a cell of another width."], "run_times": ["a search for a fragment's layers with the learned potential PET-MAD (260 atoms): 7,534 s on 16 vCPUs (AMD EPYC).", "anneals by molecular dynamics, and relaxations with a learned potential, and not DFT (140 atoms): 61 s on one shared H100.", "relaxations with a learned potential, and not DFT (140 atoms): 1 s on one shared H100.", "rev-vdW-DF2 relaxation of a slab in our DFT code, 5 runs (140 atoms): 224 to 499 s each on 16 vCPUs (AMD EPYC).", "rev-vdW-DF2 single point on a slab in our DFT code, with a search for lower electronic states, 3 runs (140 to 143 atoms): 154 to 1,705 s each on 16 vCPUs (AMD EPYC, Intel Xeon).", "a search for a fragment's poses with the learned potential PET-MAD (103 atoms): 631 s on 16 vCPUs (AMD EPYC).", "a search for a step's saddles with the learned potential PET-MAD, 2 runs (103 to 143 atoms): 1,163 to 2,485 s each on 16 vCPUs (AMD EPYC, Intel Xeon).", "a search for a fragment's poses among spectators with the learned potential PET-MAD (143 atoms): 1,208 s on 16 vCPUs (Intel Xeon).", "rev-vdW-DF2 search for a saddle and its ends in our DFT code, with the learned potential PET-MAD choosing the steps (143 atoms): 2,821 s on 16 vCPUs (Intel Xeon).", "r²SCAN+rVV10 single point on a slab in our DFT code, with a search for lower electronic states, 2 runs (140 to 143 atoms): 619 to 719 s each on 16 vCPUs (AMD EPYC, Intel Xeon).", "optB88-vdW single point on a slab in our DFT code, with a search for lower electronic states, 2 runs (140 to 143 atoms): 118 to 165 s each on 16 vCPUs (AMD EPYC).", "RPBE single point on a slab in our DFT code, with a search for lower electronic states, 2 runs (140 to 143 atoms): 106 to 111 s each on 16 vCPUs (AMD EPYC).", "rev-vdW-DF2 force constants of an adsorbate by finite differences in our DFT code (143 atoms): 946 s on 16 vCPUs (Intel Xeon)."]}